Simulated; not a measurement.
{"formula": "NaLi2NpO4", "space_group": "I-4m2", "property": "relaxed structure and formation energy", "method": {"name": "r²SCAN+U (U = 1 eV on Np)", "program": "dft", "known_error": "On 18 oxides and halides of Np and Pu in our tests, each left out of the fit of its elements' energies, it missed measured formation enthalpies by 0.04 eV per atom on average, but, partly against estimated enthalpies, it put some halides 0.05 to 0.27 too low."}, "notes": ["A learned potential took the relaxation's first steps, and DFT finished it. No distortion of lower symmetry was looked for, except any that an order of spins or orbitals brings, so the crystal may be unstable against one.", "The values with spin–orbit coupling rest on a further run, with no atom moved and the spins started along c. All the others leave it out.", "The hull is built from a list of measured and predicted phases of these elements, in the same method. Most of those were relaxed by a learned potential and then loosely by DFT, which in a few left the potential's cell as it was.", "The energies of the metals with a U, and of O₂, F₂ and Cl₂, each have a shift that is fitted to measured formation enthalpies.", "A label such as Li1 counts that element's sites, in the structure's order.", "The formation energy is relative to bcc Na, bcc Li, Np's fitted energy and O₂'s fitted energy.", "Our list of phases has no other structure of this formula, so none was compared.", "The moments on neptunium are the spins alone, without the orbital moment, which opposes the spin and is usually as large or larger. The real moments on neptunium, and their order, may be quite different, or they may vanish.", "Neptunium has no stable isotope, so this crystal is radioactive.", "Its gap is called direct or indirect in the zone of the magnetic cell, which is twice as large as the crystal's primitive cell and folds its bands.", "The formation energy isn't corrected for spin–orbit coupling.", "In our tests on NpO₂ and PuO₂, the gap in r²SCAN+U was 0.9 to 1.4 eV too narrow (against the measured gaps in McCleskey et al., J. Appl. Phys. 113, 013515, 2013).", "With spin–orbit coupling a gap in r²SCAN+U is usually too narrow, so it needn't be nearer the real one than the gap without.", "r²SCAN+U can choose the wrong magnetic order, or give one to a crystal that really has none."], "caution": "Some of these results are doubtful; see the notes after them.", "structure": {"cell": {"a": 4.541, "c": 8.877}, "sites": [["Na", "2a", 0, 0, 0], ["Li", "2b", 0, 0, 0.5], ["Li", "2c", 0, 0.5, 0.25], ["Np", "2d", 0, 0.5, 0.75], ["O", "4e", 0, 0, 0.2625], ["O", "4f", 0, 0.5, 0.5285]], "relaxed_in": "r²SCAN+U (U = 1 eV on Np)", "before_relaxation": {"source": "a calculated one from the Alexandria database", "space_group": "I-4m2", "cell": {"a": 4.518, "c": 9.232}, "sites": [["Na", "2a", 0, 0, 0], ["Li", "2b", 0, 0, 0.5], ["Li", "2c", 0, 0.5, 0.25], ["Np", "2d", 0, 0.5, 0.75], ["O", "4e", 0, 0, 0.2603], ["O", "4f", 0, 0.5, 0.5346]]}}, "values": {"formation_energy_eV_per_atom": -2.607, "energy_above_hull_meV_per_atom": 41, "band_gap_eV": 2.02, "gap_is_direct": false, "least_direct_gap_eV": 2.12, "density_g_per_cm3": 6.13, "volume_Å3_per_atom": 11.44, "magnetic_order": "antiferromagnetic", "kind_of_order_is_decided_in_this_method": true, "net_moment_μB_per_formula_unit": 0.0, "band_gap_with_spin_orbit_eV": 1.91, "dimensions_of_bonding": 3, "is_polar": false, "nearest_neighbours_Å": {"Np–O": 1.97, "Li–O": 2.11, "Na–O": 2.28}, "neighbours": {"Na": "6 O (4 at 2.28 and 2 at 2.33 Å) [NaO₆ octahedron, angles 84 to 96°]", "Li1": "6 O (2 at 2.11 and 4 at 2.28 Å) [LiO₆ octahedron, angles 84 to 96°]", "Li2": "6 O (4 at 2.27 and 2 at 2.47 Å) [LiO₆ octahedron]", "Np": "6 O (2 at 1.97 and 4 at 2.27 Å, the nearest two 180° apart) [NpO₆ octahedron, uneven bonds]", "O1": "3 Li (1 at 2.11 and 2 at 2.27 Å), 2 Np at 2.27 Å and 1 Na at 2.33 Å", "O2": "1 Np at 1.97 Å, 2 Na at 2.28 Å and 3 Li (2 at 2.28 and 1 at 2.47 Å)"}, "shortest_distances_of_other_pairs_Å": {"Na–Li": 3.17, "Na–Np": 3.17, "Li–Li": 3.17, "Li–Np": 3.17}, "lowest_mixture_of_other_formulas": [{"formula": "Li6NpO6", "space_group": "R-3m", "share_of_atoms": 0.542, "formation_energy_eV_per_atom": -2.488, "structure_is_by_analogy": true}, {"formula": "Na3NpO4", "space_group": "Fmmm", "share_of_atoms": 0.333, "formation_energy_eV_per_atom": -2.529}, {"formula": "NpO2", "space_group": "Fm-3m", "share_of_atoms": 0.125, "formation_energy_eV_per_atom": -3.662, "structure_is_from": "the Materials Project"}], "energy_above_that_mixture_meV_per_atom": 41}, "notes_on_the_results": {"notes": ["Through its 6 O, Na shares edges with 8 Li and 4 Np, and corners with 4 Na (Na–O–Na 167°) and 2 Li. Through its 6 O, Li1 shares edges with 4 Na, 4 Li and 4 Np, and corners with 2 Na and 4 Li (Li–O–Li 167°). Through its 6 O, Li2 shares edges with 4 Na, 4 Li and 4 Np, and corners with 4 Li (Li–O–Li 174°) and 2 Np. Through its 6 O, Np shares edges with 4 Na and 8 Li, and corners with 2 Li and 4 Np (Np–O–Np 174°).", "An order of the f orbitals strains the crystal by up to 0.5% and shifts atoms by up to 0.05 Å, which is averaged out in the structure that is given.", "Occupations of the f shells' natural orbitals, out of 1 for each spin, with U = 1 eV on Np: Np, majority 1.00, 0.99, 0.45, 0.19 × 2, 0.08, 0.07 and minority 0.30, 0.15 × 2, 0.08 × 2, 0.05, 0.00. These 5f orbitals are found without spin–orbit coupling, which would mix them, so the real states are combinations of them.", "The electrons with a U may settle in several states, and this is the lowest that a search found in this cell. The orbitals with a U have less symmetry than the starting structure, and the atoms were free to follow."]}, "run_times": {"relaxation_and_ground_state": ["The learned potential PET-OMat, first guess at the structure, which DFT may not use (8 atoms): 10 s on 4 vCPUs (AMD EPYC).", "r²SCAN+U single point, 20 runs: from 9 s (8 atoms, 75 k-points, light settings) to 46 s (8 atoms, 100 k-points, spin-polarised) on 4 vCPUs (Intel Xeon), summing to 8.0 min.", "r²SCAN+U search for the lowest filling of the orbitals, 3 runs (spin-polarised, light settings): from 18 s to 74 s (both of those: 8 atoms, 32 k-points) on 4 vCPUs (Intel Xeon), summing to 2.0 min.", "r²SCAN+U relaxation (8 atoms, 5×5×5 k-mesh, spin-polarised, 9 steps): 3.5 min on 4 vCPUs (Intel Xeon).", "r²SCAN+U relaxation, 5 runs (spin-polarised): from 28 s (8 atoms, 100 k-points, 4 steps) to 2.0 min (16 atoms, 210 k-points, 3 steps) on 16 vCPUs (Intel Xeon), summing to 5.4 min.", "r²SCAN+U single point with band energies, 2 runs (16 atoms, 210 k-points, spin-polarised): 71 s (bands at 10 k-points) and 80 s (bands at 121 k-points) on 16 vCPUs (Intel Xeon).", "r²SCAN+U single point with band energies (16 atoms, 36 k-points, bands at 13 k-points, spin-polarised): 51 s on 4 vCPUs (Intel Xeon).", "r²SCAN+U+SOC single point with band energies, 2 runs (16 atoms, 36 k-points): 49 s (bands at 13 k-points) and 6.4 min (with a search for the band edges over many further k-points) on 16 vCPUs (Intel Xeon).", "Together these used 5.0 vCPU-hours."]}}